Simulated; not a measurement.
{"formula": "ZnInGaO4", "crystal": "ordered InGaZnO4", "space_group": "R3m", "property": "how much a point defect lowers the lattice thermal conductivity", "of": {"defect": "La on In's site", "site": "3a (0, 0, 0.2153)", "charge": 0, "unpaired_electrons": 0, "guest's_distance_from_that_site_in_r²SCAN_Å": 0.01, "masses_amu": {"La": 138.9, "In": 114.8}, "1e20_per_cm3_as_percent_of_the_atoms": 0.12}, "series": ["Defects on In's site in ordered InGaZnO4, at a charge of 0, as scatterers of heat", "La on In's site in ordered InGaZnO4, at each charge, as a scatterer of heat", "La on In's site in different crystals, at a charge of 0, as a scatterer of heat"], "method": {"programs": "VASP 6.6.1 for the forces, phono3py 4.13 for three-phonon scattering and the Boltzmann equation, FourPhonon 1.3 for four-phonon scattering, and our own scripts for the sum over the three lowest branches, isotope scattering (by Tamura's formula), relaxations, force constants and T-matrix", "steps": ["The defect's spin and starting structure were taken from a separate search of ours in VASP, among several structures.", "It was relaxed in r²SCAN in supercells of 63 and 175 sites, and from r²SCAN's structure in HSE06 and in PBEsol in 63, each at that method's own lattice constants. Its distances and stretching constants are given for the large supercell in r²SCAN, and for the small one in the other two.", "In each of those, force constants were calculated for the guest and its first neighbours, and for any far-moved or spin-bearing atoms and their neighbours, by moves of ±0.02 Å, with symmetry used for equivalent atoms. In r²SCAN's small supercell that was done for the nearest 14 atoms, out to about the second neighbours, and every method takes the outer ones' part from there. HSE06 and PBEsol take the change from the small supercell to the large one from r²SCAN. Further out, to about 9 Å, the change in the force constants comes from the defect's strain and the pure crystal's third-order constants.", "Each phonon's rate of scattering is the T-matrix's, which holds to all orders for one defect in an endless crystal (after Mingo and others, 2010). It's averaged over the defect's orientations, multiplied by the concentration, and added to the phonon's other rates. A rate that is given for a frequency is a weighted mean over the phonons within about 12% of it, each scaled to it as the fourth power (or within about 20% and as the square, for the pure crystal's). So near a sharp resonance it can be far from the rate at that very frequency. Mass and bonds interfere, so their separate parts don't add up to the whole. A resonance here is a frequency at which one scattering channel's phase shift rises through an odd multiple of π/2, where that channel scatters as strongly as it can. It may be sharp or very broad, and is counted only if the shift goes on by at least 0.1π before it falls back. The shifts are found with the crystal's spectrum smoothed over about 0.2% of its highest frequency, so a resonance that needs a sharper feature of that spectrum, such as a flat band's edge, isn't counted. In 200 tests on coarser grids of frequencies and wavevectors, 96% gave the same result within 3%. In the others the lowest resonance moved by up to 60%, or was found on only one grid.", "The pure crystal was relaxed in each method, at 0 K and with no thermal expansion. HSE06's was relaxed in r²SCAN with the hybrid's change in the forces and stress added, as found in a supercell of 63 atoms.", "Its harmonic force constants come from moving each atom by ±0.02 Å, in r²SCAN in a supercell of 224 atoms. HSE06's and PBEsol's are those, plus the method's own difference from r²SCAN in 63 atoms. Each supercell has one k-point, away from Γ, and a cutoff of 420 eV. The dipoles' long-range part has VASP's Born charges in PBEsol, and the electronic permittivity in r²SCAN from our DFT code. It's multiplied by 1.07 in HSE06 and 0.89 in PBEsol, as fitted to their distant force constants.", "Its third- and fourth-order constants were fitted to the forces in small, randomly shaken supercells, in r²SCAN and in PBEsol. HSE06 has no fit of its own. It takes r²SCAN's, with the third order multiplied by 0.97, the ratio of the two methods' cubic forces in one shaken supercell.", "The conductivity is the lattice's alone, with three-phonon, four-phonon and natural isotope scattering, and is a mean over directions unless one is named. Relaxation times were summed over a mesh of 4,761 wavevectors, except in the three lowest branches, which our own script summed over 6,000 distinct ones that crowd towards Γ. There the three- and four-phonon rates are interpolated, with the three-phonon ones near Γ calculated on meshes two and four times as fine. For longer waves than were calculated, both are taken to fall as the square of the frequency. What the full solution of the Boltzmann equation adds to the relaxation times' result was taken from a mesh of 729 wavevectors, and the tunnelling between branches was added."], "known_error": "This method missed our pass mark against measurements at 300 K. For 11 impurities that give few free carriers, r²SCAN's added thermal resistivity is typically off by a factor of 1.6, either way, where the mark was 1.5. The worst three are off by 2.5 to 3, and the conductivity itself typically by 22%. Of 21 pairs of their samples that differ clearly, 15 are in the right order. A twelfth impurity gave no result. No oxide is in that check. The change in the force constants is cut off beyond the nearest atoms, in every method alike. Against r²SCAN's own forces for a frozen sound wave, on ten dopants, that put the bonds' part of the scattering off by about 10% in the middle of the acoustic band, and by a typical factor of 1.5 (2.7 at worst) at the lowest frequencies tested, either way. Against published calculations of 12 defects, r²SCAN's added resistivity is within 40% for nine. For three shallow dopants it's about two to four times smaller than theirs, which we haven't explained."}, "results": {"r²SCAN": {"mean_conductivity_at_300_K_W_per_m_K": {"pure": 24.6, "1e17 per cm³": 24.6, "1e18 per cm³": 24.6, "1e19 per cm³": 24.2, "1e20 per cm³": 21.9, "1e21 per cm³": 15.2}, "defects_per_cm3_that_lower_it_by": {"a tenth": 8.7e+19, "half": "over 1e21"}, "with_1e20_defects_per_cm3": {"fall_at_300_K_percent": 11, "added_thermal_resistivity_at_300_K_m_K_per_kW": 5.0, "conductivity_at_300_K_with_part_of_the_scattering_W_per_m_K": {"the change of mass alone": 24.4, "the change of the bonds alone": 22.6}, "other_conductivities_W_per_m_K": {"across c, at 300 K": {"pure": 27.8, "with_defects": 24.6}, "along c, at 300 K": {"pure": 18.2, "with_defects": 16.7}, "at 200 K": {"pure": 43.5, "with_defects": 36.5}, "at 400 K": {"pure": 17.2, "with_defects": 15.8}, "at 600 K": {"pure": 10.6, "with_defects": 10.0}, "with boundaries that limit free paths to 20 nm, at 300 K": {"pure": 5.76, "with_defects": 5.35}, "with boundaries that limit free paths to 100 nm, at 300 K": {"pure": 10.4, "with_defects": 9.21}, "with boundaries that limit free paths to 1000 nm, at 300 K": {"pure": 17.0, "with_defects": 14.7}}, "below_which_half_of_the_heat_is_carried_by_relaxation_times_at_300_K": {"frequency_THz": {"pure": 1.7}, "free_path_nm": {"pure": 180}}, "mean_scattering_rates_of_phonons_at_300_K_per_ns": {"0.5 THz": {"by_the_defects": 0.0083, "by_their_mass_alone": 0.00071, "by_their_bonds_alone": 0.0072, "in_the_pure_crystal": 1.8}, "1 THz": {"by_the_defects": 0.18, "by_their_mass_alone": 0.012, "by_their_bonds_alone": 0.13, "in_the_pure_crystal": 8.0}, "1.5 THz": {"by_the_defects": 21, "by_their_mass_alone": 0.071, "by_their_bonds_alone": 2.5, "in_the_pure_crystal": 21}, "2 THz": {"by_the_defects": 6.8, "by_their_mass_alone": 0.28, "in_the_pure_crystal": 37}, "3 THz": {"by_the_defects": 30, "by_their_mass_alone": 6.1, "by_their_bonds_alone": 23, "in_the_pure_crystal": 130}, "4 THz": {"by_the_defects": 46, "by_their_mass_alone": 5.5, "by_their_bonds_alone": 38, "in_the_pure_crystal": 170}}}, "lowest_resonance": {"frequency_THz": 1.6}, "the_guest's_neighbours": [{"to": "6 O", "distance_Å": 2.39, "stretching_constant_eV_per_Å2": 4.1}], "In's_neighbours_in_the_pure_crystal": [{"to": "6 O", "distance_Å": 2.19, "stretching_constant_eV_per_Å2": 4.3}], "principal_stiffnesses_against_moving_that_atom_alone_eV_per_Å2": {"La": [7.5, 17.7, 17.7], "In in the pure crystal": [10.3, 19.5, 19.5]}}, "HSE06": {"mean_conductivity_at_300_K_W_per_m_K": {"pure": 25.5, "1e17 per cm³": 25.5, "1e18 per cm³": 25.4, "1e19 per cm³": 25.0, "1e20 per cm³": 22.8, "1e21 per cm³": 16.1}, "defects_per_cm3_that_lower_it_by": {"a tenth": 9e+19, "half": "over 1e21"}, "with_1e20_defects_per_cm3": {"fall_at_300_K_percent": 11, "added_thermal_resistivity_at_300_K_m_K_per_kW": 4.7, "conductivity_at_300_K_with_part_of_the_scattering_W_per_m_K": {"the change of mass alone": 25.2, "the change of the bonds alone": 23.5}, "other_conductivities_W_per_m_K": {"across c, at 300 K": {"pure": 28.7, "with_defects": 25.4}, "along c, at 300 K": {"pure": 19.1, "with_defects": 17.5}, "at 200 K": {"pure": 44.8, "with_defects": 37.7}, "at 400 K": {"pure": 17.8, "with_defects": 16.3}, "at 600 K": {"pure": 11.0, "with_defects": 10.4}, "with boundaries that limit free paths to 20 nm, at 300 K": {"pure": 5.88, "with_defects": 5.45}, "with boundaries that limit free paths to 100 nm, at 300 K": {"pure": 10.7, "with_defects": 9.43}, "with boundaries that limit free paths to 1000 nm, at 300 K": {"pure": 17.4, "with_defects": 15.1}}, "below_which_half_of_the_heat_is_carried_by_relaxation_times_at_300_K": {"frequency_THz": {"pure": 1.7}, "free_path_nm": {"pure": 180}}, "mean_scattering_rates_of_phonons_at_300_K_per_ns": {"0.5 THz": {"by_the_defects": 0.0064, "by_their_mass_alone": 0.00067, "by_their_bonds_alone": 0.0055, "in_the_pure_crystal": 1.7}, "1 THz": {"by_the_defects": 0.12, "by_their_mass_alone": 0.011, "by_their_bonds_alone": 0.092, "in_the_pure_crystal": 8.2}, "3 THz": {"by_the_defects": 27, "by_their_mass_alone": 8.7, "by_their_bonds_alone": 22, "in_the_pure_crystal": 120}, "4 THz": {"by_the_defects": 46, "by_their_mass_alone": 5.4, "by_their_bonds_alone": 37, "in_the_pure_crystal": 170}}}, "lowest_resonance": {"frequency_THz": 1.8}, "the_guest's_neighbours": [{"to": "3 O", "distance_Å": 2.37, "stretching_constant_eV_per_Å2": 4.4}, {"to": "3 O", "distance_Å": 2.38, "stretching_constant_eV_per_Å2": 4.1}], "In's_neighbours_in_the_pure_crystal": [{"to": "6 O", "distance_Å": 2.19, "stretching_constant_eV_per_Å2": 4.1}], "principal_stiffnesses_against_moving_that_atom_alone_eV_per_Å2": {"La": [8.0, 18.1, 18.1], "In in the pure crystal": [10.3, 19.5, 19.5]}}, "PBEsol": {"mean_conductivity_at_300_K_W_per_m_K": {"pure": 23.3, "1e17 per cm³": 23.3, "1e18 per cm³": 23.3, "1e19 per cm³": 22.9, "1e20 per cm³": 20.8, "1e21 per cm³": 14.5}, "defects_per_cm3_that_lower_it_by": {"a tenth": 8.8e+19, "half": "over 1e21"}, "with_1e20_defects_per_cm3": {"fall_at_300_K_percent": 11, "added_thermal_resistivity_at_300_K_m_K_per_kW": 5.3, "conductivity_at_300_K_with_part_of_the_scattering_W_per_m_K": {"the change of mass alone": 23.1, "the change of the bonds alone": 21.5}, "other_conductivities_W_per_m_K": {"across c, at 300 K": {"pure": 26.2, "with_defects": 23.2}, "along c, at 300 K": {"pure": 17.5, "with_defects": 16.0}, "at 200 K": {"pure": 41.0, "with_defects": 34.4}, "at 400 K": {"pure": 16.3, "with_defects": 14.9}, "at 600 K": {"pure": 10.2, "with_defects": 9.61}, "with boundaries that limit free paths to 20 nm, at 300 K": {"pure": 5.48, "with_defects": 5.07}, "with boundaries that limit free paths to 100 nm, at 300 K": {"pure": 9.81, "with_defects": 8.66}, "with boundaries that limit free paths to 1000 nm, at 300 K": {"pure": 16.0, "with_defects": 13.9}}, "below_which_half_of_the_heat_is_carried_by_relaxation_times_at_300_K": {"frequency_THz": {"pure": 1.6}, "free_path_nm": {"pure": 190}}, "mean_scattering_rates_of_phonons_at_300_K_per_ns": {"0.5 THz": {"by_the_defects": 0.0095, "by_their_mass_alone": 0.00078, "by_their_bonds_alone": 0.0084, "in_the_pure_crystal": 1.9}, "1 THz": {"by_the_defects": 0.18, "by_their_mass_alone": 0.013, "by_their_bonds_alone": 0.14, "in_the_pure_crystal": 8.4}, "3 THz": {"by_the_defects": 34, "by_their_mass_alone": 3.5, "by_their_bonds_alone": 21, "in_the_pure_crystal": 120}, "4 THz": {"by_the_defects": 37, "by_their_mass_alone": 5.1, "by_their_bonds_alone": 33, "in_the_pure_crystal": 190}}}, "lowest_resonance": {"frequency_THz": 1.7}, "the_guest's_neighbours": [{"to": "4 O", "distance_Å": 2.37, "stretching_constant_eV_per_Å2": 4.2}, {"to": "2 O", "distance_Å": 2.38, "stretching_constant_eV_per_Å2": 4.0}], "In's_neighbours_in_the_pure_crystal": [{"to": "6 O", "distance_Å": 2.19, "stretching_constant_eV_per_Å2": 4.1}], "principal_stiffnesses_against_moving_that_atom_alone_eV_per_Å2": {"La": [7.6, 16.7, 16.7], "In in the pure crystal": [9.7, 18.4, 18.4]}}}, "structure": {"host": {"cell_in_Å": {"r²SCAN": {"a": 3.317, "c": 25.809}, "HSE06": {"a": 3.313, "c": 25.837}, "PBEsol": {"a": 3.317, "c": 25.791}}, "sites_in_r²SCAN": [["Zn", "3a", 0.0, 0.0, -0.0004], ["In", "3a", 0.0, 0.0, 0.2153], ["Ga", "3a", 0.0, 0.0, 0.4313], ["O", "3a", 0.0, 0.0, 0.0973], ["O", "3a", 0.0, 0.0, 0.3548], ["O", "3a", 0.0, 0.0, 0.507], ["O", "3a", 0.0, 0.0, 0.9232]], "starting_structure": "a calculated one from the Materials Project"}, "the_guest's_place_in_r²SCAN_as_fractions_of_the_cell": [0.0, 0.0, 0.215], "nearby_atoms_in_r²SCAN_in_Å_from_the_guest_with_x_along_a_and_y_in_the_plane_of_a_and_b": [["La", 0.0, 0.0, 0.0], ["O", -1.83, 1.06, 1.11], ["O", 0.0, -2.11, 1.11], ["O", -1.84, -1.07, -1.09], ["O", 1.83, 1.06, 1.11], ["O", 0.0, 2.13, -1.09], ["O", 1.84, -1.07, -1.09], ["O", 0.0, 0.0, -2.82], ["In", 1.69, -2.93, 0.02], ["In", 1.7, 2.93, 0.02], ["In", -1.7, 2.93, 0.02], ["In", 3.39, 0.0, 0.02], ["In", -3.39, 0.0, 0.02], ["In", -1.69, -2.93, 0.02]]}, "notes": {"on all the methods": ["These values are for this defect alone, spread at random, with no clusters or precipitates. The higher concentrations may be far more than the crystal can dissolve.", "In r²SCAN the defect has less symmetry in the small supercell than in the large one. So where HSE06 and PBEsol split neighbours or stiffnesses that are alike in r²SCAN, that's probably their small supercell's doing.", "Spin–orbit coupling is left out.", "In r²SCAN, the added resistivity at 1e20 per cm³ changes by 0.15% without the finest mesh of wavevectors, by relaxation times, and by 1% if the second neighbours' own force constants come from the strain alone.", "The real material's atoms are disordered, which scatters phonons strongly. This ordered model conducts much better, so a defect lowers its conductivity by a larger share.", "The pure crystal's own force constants and scattering rates were calculated once beforehand, in 1,491 core-hours, which the runs below leave out."]}, "run_times": ["r²SCAN relaxation in VASP (63 atoms): 2,688 s on 16 vCPUs (AMD EPYC).", "r²SCAN force constants in VASP, 2 runs (63 atoms): 5,300 to 7,568 s each on 16 vCPUs (AMD EPYC).", "the change in the force constants, and the supercell's stability, 4 runs: 2 s each on 4 vCPUs (AMD EPYC, Intel Xeon).", "r²SCAN relaxation in VASP (175 atoms): 3,484 s on 32 vCPUs (Intel Xeon).", "r²SCAN force constants in VASP, 3 runs (175 atoms): 2,867 to 11,990 s each on 32 vCPUs (AMD EPYC, Intel Xeon).", "the change in the force constants, matched between the supercells, 3 runs: 2 s each on 4 vCPUs (Intel Xeon).", "the T-matrix, and the Boltzmann equation in phono3py, 3 runs: 257 to 491 s each on 16 vCPUs (AMD EPYC).", "the scattering's phase shifts, for any resonances, 3 runs: 68 to 105 s each on 16 vCPUs (AMD EPYC, Intel Xeon).", "HSE06 relaxation in VASP (63 atoms): 1,406 s on 16 vCPUs (AMD EPYC).", "HSE06 force constants in VASP, 5 runs (63 atoms): 2,008 to 2,627 s each on 16 vCPUs (AMD EPYC, Intel Xeon).", "PBEsol relaxation in VASP (63 atoms): 232 s on 16 vCPUs (Intel Xeon).", "PBEsol force constants in VASP (63 atoms): 1,091 s on 16 vCPUs (Intel Xeon)."]}